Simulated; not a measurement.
{"material": "Pm-3m PrHg(110) on R3m NiS(02-21)", "family": "joints between two conductors", "design": {"substrate": "NiS", "film": "PrHg", "fit": 1}, "method": "One abrupt interface between two stoichiometric slabs in vacuum, at 0 K, with the film strained to the substrate. Indices are on the axes of each space group's standard setting. Each crystal was relaxed beforehand in r²SCAN+rVV10 in VASP. The learned potential PET-MAD ranked its faces and endings, and with D3 chose the arrangement, and but for magnetic metals and some other magnets set the film's thinning and inner displacements and each slab's far face, which DFT holds as they are. r²SCAN+rVV10 in our DFT code (PAW, 480 eV, dipole correction) relaxed up to 6 Å on each side of the interface, and the same atoms of each slab alone, for up to three pairs of endings. The values are those of the pair with the highest work of separation less the cost of its two cuts, which is the potential's less what the bare slabs gain in DFT.", "check_against_measurements": {"summary": "The works were compared with published values for 30 pairs. The 6 pairs of solid elements, whose values rest on estimated surface energies, were 0.27 J/m² off (root mean square), but the 24 of a metal on a carbide, nitride or boride, mostly measured as liquid drops and then raised by 28% (the median by which the solid metals' calculated surface energies exceed their liquids' measured surface tensions), were 1.3 J/m² too high on average, and their differences hardly beat predicting none (1.15 against 1.26 J/m²). The work functions of 41 faces, nearly all of elements, were 0.31 eV off, and 0.11 eV too low on average. Works between other compounds, and the distance, are unchecked. About a fifth of the library was added after this comparison: most of its magnets, ordered alloys and semimetals, every crystal of over 24 atoms, and those with Pr, Nd or a noble gas.", "properties": {"work of separation": {"bar": "missed, with an error in a change of 1.18 J/m², against a bar of 0.45 and 1.44 for predicting no change", "least_change_taken_as_resolved": "1.45 J/m²"}, "contact potential": {"bar": "missed, with an error in a change of 0.41 eV, against a bar of 0.30 and 0.82 for predicting no change", "least_change_taken_as_resolved": "0.45 eV"}}}, "warnings": ["The 4f electrons of Pr are held in the core, as for a trivalent atom, by pslibrary's PAW files with an added f projector that was set by agreement with VASP.", "Nothing tests how far the two crystals would react in time, or whether this interface could be grown. Other faces, endings or oxygen contents can give very different values."], "caution": "Some of these results are doubtful; see the notes after them.", "substrate": {"formula": "NiS", "space_group": "R3m", "lattice_lengths_A": [9.471, 9.471, 3.118], "face": "(02-21)", "cells_in_the_ending": 1, "outer_planes_before_relaxing": "Ni, S₂ at 0.9 Å, Ni₂ at 1.2 Å, S at 1.7 Å", "on_the_relaxed_bare_face": "each element's outermost atom lies at a depth of 0.0 Å for S and 0.6 Å for Ni", "bare_work_function_eV": 5.38}, "film": {"formula": "PrHg", "space_group": "Pm-3m", "lattice_lengths_A": [3.825, 3.825, 3.825], "face": "(110)", "cells_in_the_ending": 1, "outer_planes_before_relaxing": "PrHg, PrHg at 2.7 Å", "on_the_relaxed_bare_face": "each element's outermost atom lies at a depth of 0.0 Å for Hg and 0.0 Å for Pr", "note": "The lattice lengths are the unstrained crystal's, and the bare levels the strained film's.", "bare_work_function_eV": 3.36}, "fit": "3 cells of PrHg(110) on 2 of NiS(02-21), with [1-11] along [01-1-4], in 65.1 Å² and 90 atoms; the film is strained by +3.7% and +1.1% in the plane and −2.2% along its normal", "values": {"work_of_separation_J_per_m2": 2.52, "shortest_distance_across_A": 2.6, "contact_potential_eV": -2.02}, "standard_errors": {}, "definitions": {"work_of_separation_J_per_m2": "The energy to part the interface into two relaxed slabs, with the film still strained.", "shortest_distance_across_A": "The shortest distance between an atom of the substrate and one of the film.", "contact_potential_eV": "The film's work function less the substrate's, on the bare faces that join."}, "search": ["the learned potential PET-MAD, with D3's dispersion, relaxed 32 placings, and has a work of separation of 2.63 J/m² for this one", "NiS ends, before relaxing and in one cell of its face, in Ni, S₂ at 0.9 Å, Ni₂ at 1.2 Å, S at 1.7 Å", "PrHg ends, before relaxing and in one cell of its face, in PrHg, PrHg at 2.7 Å", "the potential has no spin, and was given La in place of Pr"], "other_endings": [], "bonding": "shortest distance across 2.60 Å (Hg–S, the film's atom first); contacts within 1.17 times their covalent radii and 0.7 Å of both atoms' shortest: Hg–S 3.1 per nm² at 2.60–2.69 Å, Hg–Ni 3.1 per nm² at 2.73–2.74 Å, Pr–S 13.8 per nm² at 2.75–3.10 Å, Pr–Ni 15.4 per nm² at 2.87–3.38 Å", "structure": {"cell_A": [[4.033, 5.561, 0.0], [-7.667, 5.561, 0.0], [0.0, 0.0, 38.4]], "symbols": "S Ni Ni S S Ni S Ni Ni S S Ni S Ni Ni S S Ni S Ni Ni S S Ni S Ni Ni S S Ni S Ni Ni S S Ni S Ni Ni S S Ni S Ni Ni S S Ni S Ni Ni S S Ni S Ni Ni S S Ni Pr Hg Pr Hg Pr Hg Pr Hg Pr Hg Pr Hg Pr Hg Pr Hg Pr Hg Pr Hg Pr Hg Pr Hg Pr Hg Pr Hg Pr Hg", "substrate_atoms": 60, "positions_from_the_learned_potential_A": [[-6.0, 7.85, 7.18], [-0.29, 1.72, 7.81], [-5.94, 5.82, 7.82], [-1.13, 3.74, 7.74], [-3.76, 5.65, 7.74], [-5.03, 9.19, 8.63], [0.63, 0.87, 9.61], [-3.25, 5.75, 9.95], [-1.19, 4.26, 9.95], [-4.1, 7.8, 10.3], [1.03, 4.09, 10.29], [-6.14, 7.67, 11.22], [-4.07, 10.51, 11.95], [1.54, 4.25, 12.48], [-4.11, 8.35, 12.48], [-5.17, 6.29, 12.78], [-0.08, 2.6, 12.78], [-7.19, 6.17, 13.66], [-5.13, 9.01, 14.43], [0.45, 2.81, 14.93], [-5.15, 6.85, 14.95], [-0.21, 4.96, 15.45], [-2.95, 6.73, 15.41], [3.41, 4.76, 15.99], [1.21, 2.18, 16.98], [-2.79, 7.07, 17.58], [0.86, 5.93, 17.07], [-3.57, 9.17, 17.81], [2.05, 5.95, 18.93], [1.94, 3.89, 18.1], [-0.15, 7.85, 7.18], [-2.11, 7.28, 7.81], [-0.09, 5.82, 7.82], [-2.95, 9.3, 7.74], [2.09, 5.65, 7.74], [-3.21, 3.63, 8.63], [-1.19, 6.43, 9.61], [2.6, 5.75, 9.95], [-3.01, 9.82, 9.95], [-2.28, 2.24, 10.3], [-4.82, 4.09, 10.29], [-0.29, 7.67, 11.22], [-2.26, 4.95, 11.95], [-4.31, 4.25, 12.48], [-2.29, 2.78, 12.48], [0.68, 6.29, 12.78], [-1.9, 8.16, 12.78], [-1.37, 6.21, 13.74], [-3.35, 3.52, 14.56], [-1.4, 8.4, 14.9], [0.76, 6.91, 14.81], [-6.19, 4.86, 15.28], [-1.18, 1.12, 15.17], [-2.26, 4.77, 16.13], [-0.63, 7.52, 17.77], [-0.86, 1.41, 17.27], [-6.37, 5.53, 17.39], [-1.6, 3.39, 17.8], [-4.48, 5.78, 18.45], [-3.62, 3.86, 18.17], [-0.54, 5.38, 31.22], [-2.56, 2.61, 31.16], [2.08, 6.31, 28.48], [-1.14, 7.25, 28.6], [-0.54, 5.39, 25.79], [-2.56, 2.61, 25.79], [2.02, 6.25, 22.97], [-1.12, 7.26, 22.94], [-0.79, 5.35, 19.53], [-2.72, 2.75, 20.6], [-1.75, 9.09, 31.22], [-3.77, 6.32, 31.16], [-3.16, 4.46, 28.48], [-6.38, 5.39, 28.6], [-1.75, 9.09, 25.79], [-3.77, 6.31, 25.79], [-3.05, 4.44, 23.18], [-6.37, 5.45, 22.85], [-1.8, 9.12, 19.95], [-3.75, 6.48, 20.88], [0.67, 1.68, 31.22], [2.69, 4.47, 31.16], [-4.37, 8.16, 28.48], [0.07, 3.54, 28.6], [0.67, 1.68, 25.79], [2.69, 4.46, 25.79], [-4.38, 8.18, 23.32], [0.07, 3.47, 22.81], [0.62, 1.68, 19.77], [2.67, 4.0, 20.73]], "relaxed_positions_A": [[-6.0, 7.85, 7.18], [-0.29, 1.72, 7.81], [-5.94, 5.82, 7.82], [-1.13, 3.74, 7.74], [-3.76, 5.65, 7.74], [-5.03, 9.19, 8.63], [0.63, 0.87, 9.61], [-3.25, 5.75, 9.95], [-1.19, 4.26, 9.95], [-4.1, 7.8, 10.3], [1.03, 4.09, 10.29], [-6.14, 7.67, 11.22], [-4.07, 10.51, 11.95], [1.54, 4.25, 12.48], [-4.11, 8.35, 12.48], [-5.17, 6.29, 12.78], [-0.08, 2.6, 12.78], [-7.22, 6.17, 13.64], [-5.14, 9.0, 14.45], [0.42, 2.79, 14.92], [-5.2, 6.84, 14.97], [-0.26, 4.93, 15.44], [-2.98, 6.73, 15.46], [3.35, 4.73, 16.03], [1.18, 2.15, 16.96], [-2.8, 6.99, 17.66], [0.9, 5.89, 17.03], [-3.6, 9.1, 17.82], [2.06, 5.91, 18.94], [1.92, 3.86, 18.09], [-0.15, 7.85, 7.18], [-2.11, 7.28, 7.81], [-0.09, 5.82, 7.82], [-2.95, 9.3, 7.74], [2.09, 5.65, 7.74], [-3.21, 3.63, 8.63], [-1.19, 6.43, 9.61], [2.6, 5.75, 9.95], [-3.01, 9.82, 9.95], [-2.28, 2.24, 10.3], [-4.82, 4.09, 10.29], [-0.29, 7.67, 11.22], [-2.26, 4.95, 11.95], [-4.31, 4.25, 12.48], [-2.29, 2.78, 12.48], [0.68, 6.29, 12.78], [-1.9, 8.16, 12.78], [-1.38, 6.2, 13.76], [-3.36, 3.52, 14.6], [-1.4, 8.38, 14.92], [0.72, 6.89, 14.83], [-6.23, 4.84, 15.29], [-1.22, 1.11, 15.2], [-2.29, 4.78, 16.21], [-0.63, 7.56, 17.77], [-0.88, 1.39, 17.32], [-6.48, 5.47, 17.43], [-1.6, 3.39, 17.8], [-4.61, 5.74, 18.44], [-3.53, 3.94, 18.35], [-0.49, 5.31, 31.08], [-2.5, 2.53, 31.03], [2.14, 6.23, 28.35], [-1.08, 7.17, 28.46], [-0.48, 5.31, 25.65], [-2.5, 2.53, 25.65], [2.14, 6.21, 22.96], [-0.98, 7.25, 22.88], [-0.68, 5.35, 19.5], [-2.71, 2.69, 20.63], [-1.7, 9.01, 31.08], [-3.71, 6.24, 31.03], [-3.1, 4.38, 28.35], [-6.33, 5.31, 28.46], [-1.69, 9.02, 25.65], [-3.71, 6.23, 25.65], [-3.04, 4.37, 23.12], [-6.33, 5.4, 22.81], [-1.82, 9.07, 19.98], [-3.62, 6.37, 20.76], [0.73, 1.6, 31.08], [2.74, 4.39, 31.03], [-4.32, 8.08, 28.35], [0.13, 3.46, 28.46], [0.73, 1.6, 25.65], [2.75, 4.38, 25.65], [-4.32, 8.06, 23.21], [0.1, 3.47, 22.67], [0.68, 1.64, 19.8], [2.69, 3.98, 20.72]], "largest_force_eV_per_A": 0.041}, "notes_on_the_results": {"warnings": ["The joined cell has rearranged, moving an atom of Ni in NiS by 1.6 Å, and another search could end elsewhere."]}, "run_times": ["structure search with the learned potential PET-MAD and D3 (90 atoms): 185 s on 16 vCPUs (Intel Xeon).", "r²SCAN+rVV10 relaxation of a slab in our DFT code, 3 runs (30 to 90 atoms): 51 to 150 s each on 16 vCPUs (AMD EPYC, Intel Xeon).", "r²SCAN+rVV10 single point of a slab in our DFT code, 3 runs (30 to 90 atoms): 109 to 424 s each on 16 vCPUs (Intel Xeon)."]}